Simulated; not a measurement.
{"formula": "Y2Ni4SbAs3", "space_group": "P-4m2", "property": "orbital make-up of the electronic states", "method": {"name": "r²SCAN, with Löwdin's projections of the states", "program": "our DFT code", "known_error": "In our tests on 61 crystals, our DFT code and VASP agreed within 0.05 eV on a centre and 1 point on a share nine times in ten, but another choice of orbitals often changes a share by 10 to 60% of itself, and typically moves a centre by 0.1 eV, or by 0.3 for an early metal's d and 0.7 for a metal's p."}, "notes": ["Our DFT code projects the states on free atoms' orbitals, made orthogonal by Löwdin's method, and our own script averages over energy, so counts and shares are approximate.", "A shell's centre is the mean energy of the middle 80% of its filled states, over all its element's atoms, and its marks are the means around their 10% and 90% points. Its count includes its share of the bonds, so a formally empty shell has one too.", "Energies are from the Fermi level, and states are counted down to −12 eV, or −17 for Y 4d, Sb 5s, Sb 5p, As 4s and As 4p. A shell may have gaps between its marks, so its centre is a mean and needn't be a level. Weight in a distant band can pull a mark far out, and the centre too.", "Densities of states are of both spins, and are converged to about 5%, except beside narrow peaks and in dips. Those at the Fermi level are averaged over about 0.1 eV, so beside a steep edge they take in its tail.", "The rest of the states lies in shells that aren't named, such as most elements' outer s, or in no orbital, as between the atoms. Most metals' empty p shells aren't projected on, so their neighbours' counts and shares take in part of that weight.", "The d shell of Y is wide enough to take in part of the neighbours' states, so its weight in the filled states and at the Fermi level can be too high.", "These states are calculated without spin–orbit coupling, which would split Sb 5p."], "structure": {"cell": {"a": 4.139, "c": 9.756}, "sites": [["Y", "2g", 0, 0.5, 0.2288], ["Ni", "1a", 0, 0, 0], ["Ni", "1b", 0.5, 0.5, 0], ["Ni", "2g", 0, 0.5, 0.638], ["Sb", "1c", 0.5, 0.5, 0.5], ["As", "1d", 0, 0, 0.5], ["As", "2g", 0, 0.5, 0.874]], "relaxed_in": "r²SCAN", "starting_structure": "a calculated one from the Alexandria database"}, "values": {"filled_shells": {"Y 4d": {"electrons_per_atom": 2.2, "centre_eV": -3.03, "lower_mark_eV": null, "upper_mark_eV": -0.5}, "Ni 3d": {"electrons_per_atom": 8.9, "centre_eV": -2.15, "lower_mark_eV": -3.9, "upper_mark_eV": -0.9}, "Sb 5s": {"electrons_per_atom": 1.6, "centre_eV": -10.38, "lower_mark_eV": -13.5, "upper_mark_eV": -3.8}, "Sb 5p": {"electrons_per_atom": 3.4, "centre_eV": -4.64, "lower_mark_eV": null, "upper_mark_eV": -1.2}, "As 4s": {"electrons_per_atom": 1.6, "centre_eV": -12.06, "lower_mark_eV": -13.4, "upper_mark_eV": -6.6}, "As 4p": {"electrons_per_atom": 3.8, "centre_eV": -4.53, "lower_mark_eV": -6.6, "upper_mark_eV": -1.5}}, "states_at_the_fermi_level_per_eV_per_atom": 0.49, "mean_states_per_eV_per_atom_in_ranges_from_the_fermi_level": {"−1.5 to 0 eV": 0.73, "−0.3 to 0 eV": 0.47, "0 to 0.3 eV": 0.43, "0 to 1.5 eV": 0.29}, "shares_at_the_fermi_level_percent": {"Ni 3d": 47, "As 4p": 19, "Y 4d": 18, "Sb 5p": 5, "As 4s": 3, "Sb 5s": 1, "the rest": 6}, "states_at_the_fermi_level_per_eV_per_atom_of_its_element": {"Y 4d": 0.45, "Ni 3d": 0.59, "Sb 5s": 0.042, "Sb 5p": 0.25, "As 4s": 0.047, "As 4p": 0.32}}, "ground_state": {"method": "r²SCAN", "program": "our DFT code", "energy_above_hull_meV_per_atom": 126, "magnetic_order": "none"}, "notes_on_the_results": {"notes": ["Part of Y 4d lies far down, among the s bands, which pull its lower mark down to −9.2 eV, so that isn't given as a value.", "Part of Sb 5p lies far down, among the s bands, which pull its lower mark down to −8.8 eV, so that isn't given as a value.", "Within 1.5 eV of the Fermi level the density of states, per eV and atom and averaged over about 0.1 eV, is highest (1.33) at the lower end of that range. Within 1.5 eV of the Fermi level it is lowest (0.18) at +0.90 eV."]}, "run_times": {"this_property": ["Our DFT code, r²SCAN single point with density of states (10 atoms, 324 k-points, 1,792-point k-mesh for the density of states): 28 s on 16 vCPUs (AMD EPYC)."]}}